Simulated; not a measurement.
{"fragment": "Rh(C2H4)2(acac)", "formula": "RhC9H15O2", "covered_by": "NH*, 9 in the cell, or 5.7 a nm²", "abbreviations": {"acac": "acetylacetonate, C5H7O2"}, "face": "Rh(111)", "about": "Part of a network of reactions for the thermal atomic layer deposition of Rh on itself. The slab was cut from the crystal at rev-vdW-DF2's lattice (a = 3.811 Å), and is 6.6 Å thick, with its lowest 50% of atoms held. In rev-vdW-DF2's tests of this slab with Cl, CO and an adatom, a finer k-mesh than the energies' moved an energy of adsorption by up to 0.01 eV (0.6%), a wider cell (where the site was the same) by 0.04 eV (2.1%), and more held layers by 0.06 eV (3.0%), where the percentages are of those energies' mean size. The clean slab has no moment in rev-vdW-DF2, but r²SCAN+rVV10 has a magnetic state that is 3 meV an atom lower, which isn't used.", "method": "Plane-wave PAW DFT in our DFT code. rev-vdW-DF2 made the structures and vibrations, from starts that learned potentials proposed, and r²SCAN+rVV10, optB88-vdW and RPBE are single points on those structures. optB88-vdW is close kin to rev-vdW-DF2, so their agreement shows little. RPBE has no dispersion, so it binds large fragments too weakly, to the slab and to each other. A star marks what is adsorbed. Energies are electronic, with no zero-point energy unless they say so. PET-MAD ran with D3 dispersion. The slab is Rh100, with its lowest 50 atoms held, in a cell of 1.57 nm² by 25 Å, with a dipole correction. Its k-mesh is 2×2 shifted for structures and 3×3 for energies, which are extrapolated from a Gaussian smearing of 0.2 eV. Each energy had a search for lower electronic states. rev-vdW-DF2's also tested for a magnet, and the other methods have spin only where it found one. In a bond or a structure the slab's atoms are marked (s) and the layer's (l), and z is from the slab's highest atom under the layer alone. Atoms count as bonded within 1.22 times the sum of their covalent radii plus 0.1 Å, and hollows of different stacking aren't told apart. Wavenumbers are with the slab held still, so by the reduced mass the stretch of a bond to one of its atoms is too low, by up to about half where that atom is much the lighter. The layer is held still too, so the stretch of a heavy atom's bond to one of its light atoms can be several times too low. The layer's copies are spectators, and whatever the equation names is added to them. Every structure has that same count, which stay whole on the slab but are arranged anew, and its energy is taken against the layer alone, as its own search arranged it, which needn't be the lowest way. What is added can squeeze the spectators into the rest of a small cell, which can cost more than on a wide face at this coverage. Only a metal atom that is added, bare or in a complex, may bond to spectators, and not if one of its ligands is their like. Any other bond to one counts as another species, and so as another step. Whether such a layer would form, or last at a process's temperature, isn't tested here.", "the_layer_alone_in_rev-vdW-DF2": {"copies_by_their_bonds": {"N to 3 Rh": 9}}, "known_errors": ["Against 9 binding energies of H, O and small molecules on Ru, Rh and Ir, derived from measurements, the mean absolute error was 0.33 eV (29% of the mean size) in rev-vdW-DF2, 0.49 (43%) in r²SCAN+rVV10, 0.33 (29%) in optB88-vdW and 0.29 (25%) in RPBE. In rev-vdW-DF2, all of them were too strong. RPBE's error is mostly that of NH₃ and two alkanes, which it binds too weakly or not at all. In rev-vdW-DF2, 7 differences between them of over 0.2 eV (0.61 on average) were 25% off, and 100% had the right sign. So rev-vdW-DF2 missed our pass mark (0.2 eV and 25%, with differences under 50% off and 85% right in sign). Trends between faces are barely tested. No measured case had a halogen, a precursor or a large ligand, or was on Mo or a compound.", "In all 26 whole reactions that were checked against tabulated enthalpies (of metal halides, carbonyls and RuO₄), all four methods put the way from the gaseous precursor to the film too far uphill, by a mean 1.6 to 1.9 eV a molecule (47% to 57% of the mean size). Their spread doesn't show this error, and how it's shared among the steps is unknown.", "That check is of clean faces. Among spectators only two values were checked, water's binding among O on Ru and CO's barrier to burning among O on Rh (with 0.44 of a layer, against the measured 0.5), and the mean absolute error was 0.18 eV (20% of the mean size) in rev-vdW-DF2, 0.33 (37%) in r²SCAN+rVV10, 0.18 (21%) in optB88-vdW and 0.27 (30%) in RPBE. These are too few for a pass.", "A lower arrangement may exist. A fragment that is no step's reactant has seldom had such a start.", "Of 161 random states and tops on covered faces, a search twice as long from another seed found one lower by over 0.1 eV for 29 (18%), by 1.12 eV at most, and only a higher one for 25. It found one for 1 of the 2 that had none.", "In 14 random cases with no spin in the narrower cells, VASP's r²SCAN+rVV10 gave the saddles' heights over their two ends within 0.008 eV of this program's on average (1.0% of their mean size), and 0.04 eV at worst."], "search": "The learned potential PET-MAD relaxed 56 starts, and then 48 changes to the lowest. The starts brought the free molecule down onto the layer or into a hole in it, or took its poses from the clean face, so a lower form may lie behind a barrier. Another learned potential relaxed the lowest again. DFT relaxed 4 of the proposed structures.", "reaction": "Rh(C2H4)2(acac)(g) → Rh(C2H4)2(acac)*", "its_energy_eV": {"covered": {"rev-vdW-DF2": -1.16, "r²SCAN+rVV10": -1.39, "optB88-vdW": -1.42, "RPBE": 0.39, "range": "1.81 eV, 166% of their mean size (0.26 eV without RPBE)", "signs": "differ, but only by RPBE's"}, "clean": {"rev-vdW-DF2": -2.46, "r²SCAN+rVV10": -3.12, "optB88-vdW": -2.48, "RPBE": 0.47}}, "rise_from_the_clean_face_eV": {"rev-vdW-DF2": 1.3, "r²SCAN+rVV10": 1.72, "optB88-vdW": 1.06, "RPBE": -0.08, "range": "1.80 eV, 173% of their mean size (0.66 eV without RPBE)", "signs": "differ, but only by RPBE's"}, "entrance": "PET-MAD pressed the molecule through the layer onto the slab and lifted it off in several ways, and DFT relaxed only the highest point of the lowest one or two, with the height of its centre held and springs that keep its bonds from stretching far, which can raise it. A point whose layer then moved by over 0.8 Å is passed over, so the easiest way in may be lower. It lay 3.3 Å from the slab, and at -0.32 eV against the free molecule in rev-vdW-DF2. So no clear barrier over the gas was seen, but the potential may hide one further in.", "in_rev-vdW-DF2": {"bonded": "it lies clear of the slab", "bonded_on_the_clean_face": "Rh to 2 Rh; C to 1 Rh (×3); O to 1 Rh (×2)", "bonds_to_the_slab_Å": "none, and the nearest contact is 2.99 Å", "own_bonds_Å": {"Rh1–C2": 2.13, "Rh1–C5": 2.13, "C2–C5": 1.4, "Rh1–C8": 2.13, "Rh1–C11": 2.12, "C8–C11": 1.4, "C14–C18": 1.5, "Rh1–O19": 2.04, "C18–O19": 1.29, "C18–C20": 1.4, "C20–C22": 1.4, "C22–C23": 1.5, "Rh1–O27": 2.04, "C22–O27": 1.29}, "bader_charge_e": -0.01, "bader_charges_e": {"Rh1": 0.69, "C2": -0.08, "C5": -0.09, "C8": -0.08, "C11": -0.08, "C14": -0.01, "C18": 0.75, "O19": -1.09, "C20": -0.05, "C22": 0.74, "C23": -0.0, "O27": -1.1}, "work_function_eV": {"the_layer_alone": 3.68, "with_it": 3.74}, "wavenumbers_cm-1": "24 35 42 59 67 67 88 100 104 150 156 160 163 179 200 222 226 260 280 286 403 412 424 439 479 503 530 611 642 679 681 713 769 791 806 923 925 929 935 943 956 968 989 996 1005 1012 1014 1174 1181 1184 1222 1233 1255 1334 1339 1381 1404 1412 1422 1425 1426 1432 1490 1501 1510 1528 2863 2877 2986 2990 3006 3014 3019 3022 3035 3037 3079 3082 3095 3103 3109", "to_the_nearest_spectators_Å": ["H9–H(l) 2.10", "H21–H(l) 2.13", "Rh1–H(l) 2.13"], "structure_Å": "Rh1 0.00 0.00 4.26; C2 -1.00 1.76 3.61; H3 -0.33 2.45 3.09; H4 -1.85 1.42 3.01; C5 -1.05 1.70 5.01; H6 -1.94 1.32 5.52; H7 -0.40 2.34 5.62; C8 1.85 0.97 3.87; H9 1.68 2.00 3.53; H10 2.42 0.35 3.17; C11 1.77 0.66 5.23; H12 2.26 -0.24 5.61; H13 1.57 1.43 5.97; C14 -3.42 -2.57 3.66; H15 -3.59 -3.62 3.95; H16 -4.09 -1.92 4.24; H17 -3.68 -2.46 2.59; C18 -1.99 -2.15 3.86; O19 -1.82 -0.88 4.03; C20 -0.98 -3.12 3.82; H21 -1.29 -4.15 3.69; C22 0.41 -2.91 3.88; C23 1.33 -4.08 3.70; H24 1.59 -4.17 2.62; H25 2.26 -3.92 4.26; H26 0.86 -5.02 4.01; O27 1.00 -1.77 4.06; H(l) 3.06 2.77 2.15; H(l) -2.53 -4.94 2.14; H(l) 0.19 -0.20 2.15"}, "notes": ["Rh(C2H4)2(acac)* is bound differently on the clean face (Rh to 2 Rh; C to 1 Rh (×3); O to 1 Rh (×2)), so the two faces' values are of unlike states."], "doubts": ["Some of these results are doubtful; see the notes after them."], "notes_on_the_results": {"doubts": ["On PET-MAD 12 of 112 starts of Rh(C2H4)2(acac)* on the clean face broke up, so it may split as it lands. Its state is only the lowest that stayed whole."]}, "run_times": ["a search for a fragment's layers with the learned potential PET-MAD (162 atoms): 2,649 s on 16 vCPUs (AMD EPYC).", "anneals by molecular dynamics, and relaxations with a learned potential, and not DFT (118 atoms): 111 s on one shared H100.", "relaxations with a learned potential, and not DFT, 2 runs (118 to 145 atoms): 1 to 3 s each on one shared H100.", "rev-vdW-DF2 relaxation of a slab in our DFT code, 8 runs (118 to 145 atoms): 83 to 2,911 s each on 16 vCPUs (AMD EPYC, Intel Xeon).", "rev-vdW-DF2 single point on a slab in our DFT code, with a search for lower electronic states, 6 runs (118 to 145 atoms): 56 to 1,979 s each on 16 vCPUs (AMD EPYC, Intel Xeon).", "a search for a fragment's poses with the learned potential PET-MAD (127 atoms): 2,050 s on 16 vCPUs (AMD EPYC).", "a search for a fragment's poses among spectators with the learned potential PET-MAD (145 atoms): 1,895 s on 16 vCPUs (AMD EPYC).", "r²SCAN+rVV10 single point on a slab in our DFT code, with a search for lower electronic states, 4 runs (118 to 145 atoms): 341 to 1,439 s each on 16 vCPUs (AMD EPYC, Intel Xeon).", "optB88-vdW single point on a slab in our DFT code, with a search for lower electronic states, 4 runs (118 to 145 atoms): 117 to 206 s each on 16 vCPUs (AMD EPYC, Intel Xeon).", "RPBE single point on a slab in our DFT code, with a search for lower electronic states, 4 runs (118 to 145 atoms): 104 to 523 s each on 16 vCPUs (AMD EPYC, Intel Xeon).", "rev-vdW-DF2 force constants of an adsorbate by finite differences in our DFT code, 5 runs (145 atoms): 1,530 to 4,424 s each on 16 vCPUs (AMD EPYC, Intel Xeon).", "rev-vdW-DF2 relaxation with a molecule's height held in our DFT code, with the learned potential PET-MAD choosing the steps, 2 runs (145 atoms): 486 to 748 s each on 16 vCPUs (AMD EPYC, Intel Xeon).", "a run of our DFT code that needed more memory (145 atoms): 468 s on 16 vCPUs (AMD EPYC).", "rev-vdW-DF2 single point on a slab in our DFT code, with a search for lower electronic states (145 atoms): 1,077 s on 32 vCPUs (Intel Xeon)."]}